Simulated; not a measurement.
{"formula": "Cs3Ce2ThS6", "space_group": "C2/m", "property": "relaxed structure and formation energy", "method": {"name": "r²SCAN+rVV10", "program": "our DFT code", "known_error": "On compounds with a large volume per atom in our tests, it missed measured formation enthalpies by 0.06 eV per atom and volumes by 1.7% on average. Its competing phases and elements may have used any of our builds. Put on one zero, their energies agreed within 0.13 meV per atom in nine of ten, but about one magnetic run in fifty ended in another state."}, "notes": ["A learned potential took the relaxation's first steps, and DFT finished it. No distortion of lower symmetry was looked for, except any that an order of spins or orbitals brings, so the crystal may be unstable against one.", "The values with spin–orbit coupling rest on a further run, with no atom moved and the spins started along c. All the others leave it out. In our tests on ThN and ThTe, the coupling raised the formation energy by 0.01 eV per atom in our DFT code, but by 0.06 and 0.03 in VASP.", "The hull is built from a list of measured and predicted phases of these elements, in the same method. Most of those were relaxed by a learned potential and then loosely by DFT, which in a few left the potential's cell as it was.", "In our tests the cohesive energies of Th to Cm missed by up to 1 eV per atom.", "The states at the Fermi level are averaged over about 0.1 eV.", "A label such as Cs1 counts that element's sites, in the structure's order.", "The formation energy is relative to bcc Cs, fcc Ce, fcc Th and orthorhombic S₈.", "Our list of phases has no other structure of this formula, so none was compared.", "r²SCAN leaves the 4f electron of trivalent Ce at the Fermi level, which can make an insulator a metal. A partly filled 4f shell has several states in r²SCAN, and a calculation can end in one that is up to 0.1 eV per atom above the lowest.", "Thorium has no stable isotope, so this crystal is radioactive.", "r²SCAN+rVV10 can give a metal moments that are too large, or that the real one lacks, and can choose the wrong order.", "The moment on Ce is the spin alone, without the orbital moment, which opposes the spin and is usually larger."], "caution": "Some of these results are doubtful; see the notes after them.", "values": {"formation_energy_eV_per_atom": -2.071, "energy_above_hull_meV_per_atom": 12, "cohesive_energy_eV_per_atom": 5.06, "band_gap_eV": 0.0, "states_at_fermi_level_per_eV_per_atom": 0.59, "unenhanced_sommerfeld_coefficient_mJ_per_K2_per_mol_of_atoms": 1.39, "density_g_per_cm3": 4.92, "volume_Å3_per_atom": 31.04, "magnetic_order": "antiferromagnetic", "kind_of_order_is_decided_in_this_method": false, "net_moment_μB_per_formula_unit": 0.0, "formation_energy_with_spin_orbit_eV_per_atom": -2.07, "band_gap_with_spin_orbit_eV": 0.0, "dimensions_of_bonding": 3, "is_polar": false, "nearest_neighbours_Å": {"Th–S": 2.82, "Ce–S": 2.9, "Cs–S": 3.47}, "neighbours": {"Cs1": "6 S (4 at 3.47 and 2 at 3.53 Å)", "Cs2": "6 S (2 at 3.47, 2 at 3.49 and 2 at 3.52 Å)", "Ce": "6 S at 2.90 Å [CeS₆ octahedron, angles 83 to 95°]", "Th": "6 S at 2.82 Å [ThS₆ octahedron, angles 86 to 94°]", "S1": "1 Th at 2.82 Å, 2 Ce at 2.90 Å and 3 Cs (2 at 3.49 and 1 at 3.53 Å)", "S2": "1 Th at 2.82 Å, 2 Ce at 2.90 Å and 3 Cs (2 at 3.47 and 1 at 3.52 Å)"}, "lowest_mixture_of_other_formulas": [{"formula": "CsCeS2", "space_group": "P6_3/mmc", "share_of_atoms": 0.667, "formation_energy_eV_per_atom": -2.132, "structure_is_by_analogy": true}, {"formula": "Cs2ThS3", "space_group": "C2/m", "share_of_atoms": 0.167, "formation_energy_eV_per_atom": -1.94, "structure_is_by_analogy": true}, {"formula": "CsTh2S3", "space_group": "P-3m1", "share_of_atoms": 0.167, "formation_energy_eV_per_atom": -2.031, "structure_is_from": "our own calculations"}], "energy_above_that_mixture_meV_per_atom": 12}, "structure": {"cell": {"a": 7.316, "b": 12.669, "c": 8.4, "beta": 106.87}, "sites": [["Cs", "2a", 0, 0, 0], ["Cs", "4g", 0, 0.3308, 0], ["Ce", "4h", 0, 0.1664, 0.5], ["Th", "2d", 0, 0.5, 0.5], ["S", "4i", 0.2383, 0, 0.6897], ["S", "8j", 0.2256, 0.3374, 0.6887]], "relaxed_in": "r²SCAN+rVV10", "before_relaxation": {"source": "a calculated one from the Alexandria database", "space_group": "C2/m", "cell": {"a": 7.354, "b": 12.735, "c": 8.464, "beta": 106.84}, "sites": [["Cs", "2a", 0, 0, 0], ["Cs", "4g", 0, 0.3321, 0], ["Ce", "4h", 0, 0.1666, 0.5], ["Th", "2d", 0, 0.5, 0.5], ["S", "4i", 0.236, 0, 0.6866], ["S", "8j", 0.2252, 0.3368, 0.6861]]}}, "notes_on_the_results": {"notes": ["Through its 6 S, Ce shares edges with 3 Ce and 3 Th. Through its 6 S, Th shares edges with 6 Ce. That count leaves out Cs.", "The magnetic order is undecided, since the lowest states are too close to rank with confidence.", "Its Fermi level lies about 0.4 eV above a gap of about 0.4 eV, with 2 electrons between them for every 24 atoms."]}, "run_times": {"relaxation_and_ground_state": ["The learned potential PET-MAD, first guess at the structure, which DFT may not use (12 atoms): 11 s on 4 vCPUs (AMD EPYC).", "Our DFT code, r²SCAN+rVV10 single point (12 atoms, 30 k-points, spin-polarised): 3.6 min on 4 vCPUs (Intel Xeon).", "Our DFT code, r²SCAN+rVV10 single point, 15 runs (spin-polarised): from 29 s (24 atoms, 48 k-points, light settings) to 2.9 min (24 atoms, 147 k-points) on 16 vCPUs, summing to 20 min.", "Our DFT code, r²SCAN+rVV10 relaxation (12 atoms, 100 k-points, spin-polarised, 4 steps): 2.6 min on 16 vCPUs (Intel Xeon).", "Our DFT code, r²SCAN+rVV10 single point, 5 runs (light settings): from 9 s (12 atoms, 100 k-points) to 74 s (24 atoms, 64 k-points, spin-polarised) on 16 vCPUs, summing to 4.1 min.", "Our DFT code, r²SCAN+rVV10 single point with band energies (24 atoms, 147 k-points, bands at 120 k-points, spin-polarised): 4.2 min on 16 vCPUs (Intel Xeon).", "Our DFT code, r²SCAN+rVV10 single point with density of states (24 atoms, 30 k-points, 240-point k-mesh for the density of states, spin-polarised): 4.8 min on 16 vCPUs (Intel Xeon).", "Our DFT code, r²SCAN+rVV10+SOC single point with density of states (24 atoms, 30 k-points, 240-point k-mesh for the density of states): 31 min on 16 vCPUs (Intel Xeon).", "Together these used 18 vCPU-hours."]}}